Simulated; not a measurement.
{"conductor": "Os (hcp)", "space_group": "P6_3/mmc (194)", "shape": "a free-standing (10-10) film with both faces ending in Os that, as cut, lies 0.79 Å above the next layer", "atoms_in_the_bare_cut's_repeat": "Os26", "nominal_thickness_nm_at_r²SCAN's_lattice": 3.09, "series": ["The (10-10) films of Os (hcp) with both faces ending in Os that, as cut, lies 0.79 Å above the next layer", "Conductors' bare films of about 3 nm in thickness"], "about": "The ballistic conductance counts the channels that are open along the current, with the atoms at rest. It's the most that this perfect periodic structure could pass, with ideal contacts, and isn't a resistivity: a real line conducts far less once it's longer than a mean free path, and roughness can scatter its surface's states most.", "method": "Plane-wave PAW DFT in VASP, in r²SCAN, PBEsol, RPBE and PBEsol+SOC, at 450 eV, with the datasets Os, about 15 Å of vacuum and no dipole correction. The structure is r²SCAN's, and in PBEsol and RPBE it's scaled evenly to that method's own bulk volume, without being relaxed again. PBEsol+SOC adds spin–orbit coupling to PBEsol's converged potential, without further self-consistency. The self-consistent run, which gives the work function, has a Gaussian smearing of 0.06 eV, and k-points that span 60 Å or more. In its fixed potential we took the bands and their slopes at 187 k-points in r²SCAN. Our own script then continued each level linearly across its cell of that mesh, found the chemical potential at 300 K, and averaged the number of open channels over the electrons' energies. The bulk's values are calculated likewise, along the same direction. The nominal thickness is that of a layer that holds the conductor's atoms at the bulk's mean volume for an atom. The excess energy is at 0 K, over as much of the bulk crystal as its atoms make. 1 fΩ m² is 10⁻¹⁵ Ω m², and one quantum is 77.5 µS.", "structure_found_by": "It's a flat cut through the crystal. It keeps r²SCAN's bulk lattice along its plane, in the shortest repeat. PBEsol relaxed all its atoms, both as cut and from a shaken start with no symmetry. The shaken one ended no lower, to within 8 meV, so r²SCAN then relaxed the other. Longer repeats and other packings weren't searched, so it needn't be the lowest form, and a real film might reconstruct or break up. r²SCAN's relaxation has 0.1 eV of smearing, and k-points that span 40 Å or more. With those it also tried a start with parallel moments and one with mixed signs. The cell is 0.023 eV lower with moments, so it was relaxed again with them, and the other methods start from those. Each method's final run also started from larger moments, whose state is taken, with no further relaxation, if it's over 3 meV lower. Another magnetic order may be lower still.", "tests": "Our sums gave free electrons' exact conductance within 1% in one, two and three dimensions, but they can miscount at a node or a small gap, usually upwards, unless the mesh there is very fine. Several metals' bulk conductances are within about 1% of those that a second code, our DFT code, gave by another method, and CoSi's and CuAl2's within 3%. A finer mesh moved most tested bulks' by at most about 1%. In seven films, of Cu, Ru, Mo, NiAl, MoP, CoSi and NbAs, a cutoff of 600 eV, 5 Å more vacuum, denser k-points or a finer mesh for the bands moved r²SCAN's conductance by at most 1.1%, its excess energy by 0.4% and its work function by 0.03 eV (0.7%). ", "lab_check": "The conductance hasn't been checked against measurements. The work functions missed our check, on 24 clean faces of ten elements, in films of 1.5 nm or more, against Derry, Kern and Worth's recommended values (as arXiv:1902.07811 quotes them). On average r²SCAN's were 0.28 eV (5.9%) off, PBEsol's 0.20 eV (4.2%) and RPBE's 0.41 eV (8.7%), mostly too low, where our mark was 5%. Their changes between faces were 38 to 43% off, against a mark of 35%, though about 89% had the right sign.", "doubts": ["Some of these results are doubtful; see the notes after them."], "results": {"r²SCAN": {"ballistic_conductance_along": {"[1-210]": {"in_quanta_of_2e2_over_h_per_nm_of_width": 45.4, "per_area_of_the_cross_section_per_fOhm_m2": 1.14, "the_bulk's_per_fOhm_m2": 1.17, "over_the_bulk's": 0.97, "quanta_with_the_chemical_potential_shifted_by_eV": {"-0.2": 43.1, "-0.1": 44.9, "+0.1": 44.4, "+0.2": 44.3}, "percent_in_the_up_spin": 50, "conductivity_over_the_bulk's_if_all_states_had_one_lifetime": 0.849}, "[0001]": {"in_quanta_of_2e2_over_h_per_nm_of_width": 41.2, "per_area_of_the_cross_section_per_fOhm_m2": 1.03, "the_bulk's_per_fOhm_m2": 1.44, "over_the_bulk's": 0.719, "quanta_with_the_chemical_potential_shifted_by_eV": {"-0.2": 44.6, "-0.1": 43.7, "+0.1": 40.3, "+0.2": 39.6}, "percent_in_the_up_spin": 51, "conductivity_over_the_bulk's_if_all_states_had_one_lifetime": 0.549}}, "density_of_states_at_the_chemical_potential_per_eV_and_atom_of_the_conductor": 0.667, "the_bulk's_density_of_states": 0.577, "work_function_eV": 5.1, "excess_energy_eV_per_atom": 0.207, "excess_energy_per_nominal_surface_J_m2": 3.65, "moments_in_the_atoms'_spheres_muB": {"least": -0.06, "most": 0.36, "sum": 0.62}}, "PBEsol": {"lengths_scaled_by": 0.9967, "ballistic_conductance_along": {"[1-210]": {"in_quanta_of_2e2_over_h_per_nm_of_width": 44.7, "per_area_of_the_cross_section_per_fOhm_m2": 1.13, "the_bulk's_per_fOhm_m2": 1.19, "over_the_bulk's": 0.948, "quanta_with_the_chemical_potential_shifted_by_eV": {"-0.2": 43.4, "-0.1": 45.1, "+0.1": 45.0, "+0.2": 45.4}, "conductivity_over_the_bulk's_if_all_states_had_one_lifetime": 0.799}, "[0001]": {"in_quanta_of_2e2_over_h_per_nm_of_width": 39.5, "per_area_of_the_cross_section_per_fOhm_m2": 0.994, "the_bulk's_per_fOhm_m2": 1.45, "over_the_bulk's": 0.688, "quanta_with_the_chemical_potential_shifted_by_eV": {"-0.2": 44.1, "-0.1": 42.6, "+0.1": 41.8, "+0.2": 41.4}, "conductivity_over_the_bulk's_if_all_states_had_one_lifetime": 0.519}}, "density_of_states_at_the_chemical_potential_per_eV_and_atom_of_the_conductor": 0.718, "the_bulk's_density_of_states": 0.59, "work_function_eV": 5.19, "excess_energy_eV_per_atom": 0.217, "excess_energy_per_nominal_surface_J_m2": 3.85, "moments_in_the_atoms'_spheres_muB": "none"}, "RPBE": {"lengths_scaled_by": 1.0085, "ballistic_conductance_along": {"[1-210]": {"in_quanta_of_2e2_over_h_per_nm_of_width": 44.2, "per_area_of_the_cross_section_per_fOhm_m2": 1.1, "the_bulk's_per_fOhm_m2": 1.17, "over_the_bulk's": 0.942, "quanta_with_the_chemical_potential_shifted_by_eV": {"-0.2": 42.3, "-0.1": 44.7, "+0.1": 43.9, "+0.2": 45.4}, "percent_in_the_up_spin": 51, "conductivity_over_the_bulk's_if_all_states_had_one_lifetime": 0.8}, "[0001]": {"in_quanta_of_2e2_over_h_per_nm_of_width": 39.6, "per_area_of_the_cross_section_per_fOhm_m2": 0.987, "the_bulk's_per_fOhm_m2": 1.41, "over_the_bulk's": 0.698, "quanta_with_the_chemical_potential_shifted_by_eV": {"-0.2": 43.8, "-0.1": 42.8, "+0.1": 40.2, "+0.2": 41.2}, "percent_in_the_up_spin": 51, "conductivity_over_the_bulk's_if_all_states_had_one_lifetime": 0.528}}, "density_of_states_at_the_chemical_potential_per_eV_and_atom_of_the_conductor": 0.743, "the_bulk's_density_of_states": 0.629, "work_function_eV": 4.93, "excess_energy_eV_per_atom": 0.184, "excess_energy_per_nominal_surface_J_m2": 3.19, "moments_in_the_atoms'_spheres_muB": {"least": -0.01, "most": 0.15, "sum": 0.3}}, "PBEsol+SOC": {"lengths_scaled_by": 0.9967, "ballistic_conductance_along": {"[1-210]": {"in_quanta_of_2e2_over_h_per_nm_of_width": 41.0, "per_area_of_the_cross_section_per_fOhm_m2": 1.03, "the_bulk's_per_fOhm_m2": 1.13, "over_the_bulk's": 0.917, "quanta_with_the_chemical_potential_shifted_by_eV": {"-0.2": 41.5, "-0.1": 41.4, "+0.1": 42.2, "+0.2": 41.7}, "conductivity_over_the_bulk's_if_all_states_had_one_lifetime": 0.757}, "[0001]": {"in_quanta_of_2e2_over_h_per_nm_of_width": 36.2, "per_area_of_the_cross_section_per_fOhm_m2": 0.912, "the_bulk's_per_fOhm_m2": 1.39, "over_the_bulk's": 0.654, "quanta_with_the_chemical_potential_shifted_by_eV": {"-0.2": 40.5, "-0.1": 38.2, "+0.1": 39.0, "+0.2": 37.9}, "conductivity_over_the_bulk's_if_all_states_had_one_lifetime": 0.488}}, "density_of_states_at_the_chemical_potential_per_eV_and_atom_of_the_conductor": 0.716, "the_bulk's_density_of_states": 0.603}}, "agreement_on_the_conductance_per_area": {"[1-210]": {"range_across_methods_as_percent_of_their_mean": 10, "it_is": "within 3% of the bulk's in at least one method"}, "[0001]": {"range_across_methods_as_percent_of_their_mean": 12, "it_is": "below the bulk's in every method"}}, "inside_the_film": {"about": "In r²SCAN. The shares of the conductance along [1-210] weigh each state by its projections on the atoms' spheres, which favour d orbitals.", "layers": 26, "spacings_of_the_top_layers_in_the_bulk_and_here_A": [[0.791, 0.661], [1.582, 1.583], [0.791, 0.78]], "percent_of_the_conductance_by_layer_from_the_top": [["Os", 6.1], ["Os", 4.8], ["Os", 4.5], ["Os", 3.7], ["Os", 3.4], ["Os", 4.0], ["Os", 3.4], ["Os", 3.2], ["Os", 3.3], ["Os", 3.5], ["Os", 3.5], ["Os", 3.4], ["Os", 3.2], ["Os", 3.2], ["Os", 3.4], ["Os", 3.5], ["Os", 3.5], ["Os", 3.3], ["Os", 3.2], ["Os", 3.4], ["Os", 4.0], ["Os", 3.4], ["Os", 3.7], ["Os", 4.5], ["Os", 4.8], ["Os", 6.1]], "surface_states": {"about": "States with over three quarters of their weight within 5 Å of the outermost atoms. We haven't tested which of them are topological.", "percent_of_the_conductance": 13, "percent_of_the_atoms_that_lie_there": 38}}, "structure_in_r²SCAN": {"repeat_A": [[2.7405, 0.0, 0.0], [0.0, 4.3192, 0.0]], "currents'_directions": {"[1-210]": [1.0, 0.0, 0.0], "[0001]": [0.0, 1.0, 0.0]}, "atoms_A": [["Os", 1.37, 3.239, 7.645], ["Os", 0.0, 1.08, 8.306], ["Os", 0.0, 3.239, 9.889], ["Os", 1.37, 1.08, 10.669], ["Os", 1.37, 3.239, 12.272], ["Os", 0.0, 1.08, 13.062], ["Os", 0.0, 3.239, 14.642], ["Os", 1.37, 1.08, 15.431], ["Os", 1.37, 3.239, 17.008], ["Os", 0.0, 1.08, 17.802], ["Os", 0.0, 3.239, 19.384], ["Os", 1.37, 1.08, 20.176], ["Os", 1.37, 3.239, 21.754], ["Os", 0.0, 1.08, 22.546], ["Os", 0.0, 3.239, 24.124], ["Os", 1.37, 1.08, 24.916], ["Os", 1.37, 3.239, 26.498], ["Os", 0.0, 1.08, 27.292], ["Os", 0.0, 3.239, 28.869], ["Os", 1.37, 1.08, 29.658], ["Os", 1.37, 3.239, 31.238], ["Os", 0.0, 1.08, 32.028], ["Os", 0.0, 3.239, 33.631], ["Os", 1.37, 1.08, 34.411], ["Os", 1.37, 3.239, 35.994], ["Os", 0.0, 1.08, 36.655]], "their_moments_muB": [0.41, -0.06, 0.03, 0.02, 0.0, 0.01, 0.01, 0.0, -0.01, 0.0, 0.0, 0.0, 0.0, 0.0, 0.0, 0.0, 0.0, -0.01, 0.0, 0.01, 0.01, 0.0, 0.02, 0.03, -0.06, 0.41]}, "notes_on_the_results": {"doubts": ["It has moments in r²SCAN, unlike the bulk in these runs. r²SCAN tends to overestimate a metal's moments, so they may be too large or spurious.", "The methods differ by over half on the largest moment, which is part of their spread."]}, "run_times": ["r²SCAN relaxation of a bulk crystal, in VASP, 2 runs (2 atoms): 18 to 80 s each on 16 vCPUs (AMD EPYC, Intel Xeon).", "r²SCAN bands of a bulk crystal, in VASP (2 atoms): 145 s on 16 vCPUs (AMD EPYC).", "PBEsol relaxation of a bulk crystal, in VASP, 2 runs (2 atoms): 9 to 31 s each on 16 vCPUs (AMD EPYC, Intel Xeon).", "PBEsol bands of a bulk crystal, in VASP (2 atoms): 44 s on 16 vCPUs (Intel Xeon).", "RPBE relaxation of a bulk crystal, in VASP, 2 runs (2 atoms): 13 to 30 s each on 16 vCPUs (AMD EPYC, Intel Xeon).", "RPBE bands of a bulk crystal, in VASP (2 atoms): 77 s on 16 vCPUs (AMD EPYC).", "PBEsol bands with spin–orbit coupling of a bulk crystal, in VASP (2 atoms): 180 s on 16 vCPUs (Intel Xeon).", "PBEsol relaxation of a film, in VASP, 2 runs (26 atoms): 717 to 2,355 s each on 32 vCPUs (AMD EPYC, Intel Xeon).", "r²SCAN relaxation of a film, in VASP, 2 runs (26 atoms): 3,194 to 4,007 s each on 32 vCPUs (Intel Xeon).", "r²SCAN single point of a film, in VASP, 3 runs (26 atoms): 3,247 to 5,029 s each on 32 vCPUs (AMD EPYC, Intel Xeon).", "r²SCAN bands of a film, in VASP (26 atoms): 9,195 s on 32 vCPUs (AMD EPYC).", "r²SCAN single point of a bulk crystal, in VASP (2 atoms): 91 s on 16 vCPUs (AMD EPYC).", "PBEsol bands of a film, in VASP (26 atoms): 4,319 s on 32 vCPUs (Intel Xeon).", "PBEsol single point of a film, in VASP (26 atoms): 1,734 s on 32 vCPUs (Intel Xeon).", "PBEsol single point of a bulk crystal, in VASP (2 atoms): 35 s on 16 vCPUs (Intel Xeon).", "RPBE bands of a film, in VASP (26 atoms): 4,008 s on 32 vCPUs (Intel Xeon).", "RPBE single point of a film, in VASP (26 atoms): 2,617 s on 32 vCPUs (Intel Xeon).", "RPBE single point of a bulk crystal, in VASP (2 atoms): 29 s on 16 vCPUs (Intel Xeon).", "PBEsol bands with spin–orbit coupling of a film, in VASP (26 atoms): 8,694 s on 32 vCPUs (AMD EPYC)."]}